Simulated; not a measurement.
{"formula": "ZnSnP4O12", "space_group": "C2/c", "property": "Bader charges", "method": {"name": "r²SCAN, with Bader's analysis of the density", "program": "our DFT code", "known_error": "In our tests on over 100 crystals, our DFT code's and VASP's mean charges of an element differed by 0.01 e in the median, and by about 0.3 e at most, in perchlorates, where our DFT code's match a calculation with all the electrons."}, "notes": ["Sites are numbered by element in the order of the structure's list, and are given only where an element's atoms differ by 0.05 e or more.", "A Bader charge is not an oxidation state: in a salt it's usually smaller, and in an alloy it also counts how the atoms share the space.", "Our own script averages the atoms' charges, and gives any maximum of the density on a bond between two like atoms of a non-metal or metalloid to those atoms.", "The values leave out spin–orbit coupling.", "The remaining notes are on the crystal's structure and ground state.", "The gap in r²SCAN is typically 20 to 30% too narrow, by our tests."], "caution": "The crystal's structure or ground state is in some doubt; see the notes after the results.", "values": {"mean_charges_e": {"Zn": 1.49, "Sn": 1.64, "P": 3.87, "O": -1.55}, "charges_of_unlike_sites_e": {"O1": -1.5, "O2": -1.52, "O3": -1.53, "O4": -1.61, "O5": -1.53, "O6": -1.6}, "mean_basin_volumes_Å3": {"Zn": 10.9, "Sn": 19.1, "P": 2.9, "O": 15.7}}, "structure": {"cell": {"a": 12.624, "b": 10.388, "c": 8.904, "beta": 126.07}, "sites": [["Zn", "4e", 0, 0.3196, 0.25], ["Sn", "4a", 0, 0, 0], ["P", "8f", 0.2253, 0.4411, 0.9774], ["P", "8f", 0.2308, 0.2496, 0.2253], ["O", "8f", 0.1099, 0.2101, 0.2112], ["O", "8f", 0.1324, 0.45, 0.4121], ["O", "8f", 0.1322, 0.0408, 0.8736], ["O", "8f", 0.1708, 0.3269, 0.0357], ["O", "8f", 0.1622, 0.1813, 0.6084], ["O", "8f", 0.2099, 0.3789, 0.7997]], "relaxed_in": "r²SCAN", "starting_structure": "a calculated one from the Alexandria database"}, "ground_state": {"method": "r²SCAN", "program": "our DFT code", "energy_above_hull_meV_per_atom": 64, "magnetic_order": "none"}, "notes_on_the_results": {"notes": ["The basins leave out 3% of the cell, where the density is under 0.001 electrons per bohr³.", "The remaining notes are on the crystal's structure and ground state.", "The crystal's relaxation moved far from the starting structure."]}, "run_times": {"this_property": ["Our DFT code, r²SCAN single point with Bader charges (36 atoms, 105 k-points): 32 s on 16 vCPUs (AMD EPYC)."]}}